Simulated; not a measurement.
{"formula": "Sr2CuAg4Al5", "space_group": "Amm2", "property": "optical response and colour of a metal", "method": {"name": "r²SCAN", "program": "dft", "known_error": "In our tests on 21 metals, its reflectance near 633 nm missed the measured one by 4 percentage points in the median, but by 19 to 28 in copper, TiN and AuAl₂, and in an earlier test by 38 in VN."}, "notes": ["The spectrum is that of independent particles, without local fields or spin–orbit coupling. The free electrons' damping isn't calculated, but taken as 0.1 eV. The transitions between bands are smeared by 0.1 eV, and their lifetimes, which would smooth peaks and dips, are left out.", "A reflectance is a flat surface's at normal incidence, and the colour is that of its mirror reflection in daylight. They and ε are means over polarisations. The film is free-standing and has that mean ε, and the sunlight is AM1.5G. The sphere is far smaller than the wavelength, and a value for a range is a mean over photon energy.", "r²SCAN puts the filled d bands of Ag too high, so any transitions from them begin too low, in a true metal by some tenths of an eV.", "The lowest plasmon is taken as the first energy at which ε₁ rises through zero with an ε₂ under 2, or under 5 if that zero is sharp. The strongest peak of energy loss can lie far higher. Over 8 eV ε₁ often grazes zero, so the plasmon can be many eV wide, and another zero could have counted. Its energy hasn't been tested against measurement."], "structure": {"cell": {"a": 5.427, "b": 10.468, "c": 8.668}, "sites": [["Sr", "2a", 0, 0, 0], ["Sr", "2b", 0.5, 0, 0.3636], ["Cu", "2a", 0, 0, 0.6231], ["Ag", "4d", 0, 0.1845, 0.3974], ["Ag", "4e", 0.5, 0.1887, 0.9506], ["Al", "2b", 0.5, 0, 0.7564], ["Al", "8f", 0.2455, 0.2058, 0.6718]], "relaxed_in": "r²SCAN", "starting_structure": "a calculated one, made by putting other elements into a structure from the Materials Project or the Crystallography Open Database and relaxing it with the learned potential PET-OMat"}, "values": {"unscreened_plasma_energy_of_free_electrons_eV": 3.1, "least_unscreened_plasma_energy_over_polarisations_eV": 3.01, "polarisation_of_plasmon_and_onset": "none, as they are those of the mean ε", "lowest_plasmon_eV": 11.19, "interband_onset_eV": null, "reflectance_percent": {"450 nm": 58, "550 nm": 60, "633 nm": 60, "650 nm": 60}, "permittivity_at_633_nm": {"ε1": -3.7, "ε2": 25}, "interband_ε2": {"0.5 eV": 87, "0.75 eV": 43, "1 eV": 28, "1.25 eV": 24, "1.5 eV": 26, "2 eV": 24, "3 eV": 13, "5 eV": 4.3}, "plasmonic_quality_−ε1/ε2_at_633_nm": 0.15, "colour_CIELAB": {"L*": 82, "a*": -1, "b*": 1, "C*": 2}, "sunlight_absorbed_by_an_opaque_piece_percent": 40, "daylight_through_a_10_nm_film_percent": 20, "width_of_hyperbolic_range_eV": 0.0, "absorption_of_a_small_sphere_in_water_um2_per_um3": {"400 to 700 nm": 15, "700 to 1350 nm": 5.2}, "mean_interband_ε2_from_800_to_2500_nm": 36}, "ground_state": {"method": "r²SCAN", "program": "dft", "energy_above_hull_meV_per_atom": 17, "magnetic_order": "none"}, "notes_on_the_results": {"notes": ["The free electrons' plasma energy is 3.10 eV (3.0 along a, 3.2 along b and 3.1 along c). The mean ε₁ first rises through zero at 1.15 eV, but with an ε₂ of 24 that is too damped to count as a plasmon. The lowest zero that is sharp, or has little loss, is the plasmon at 11.19 eV.", "The mean ε₂ of the transitions between bands is already over 1 at 0.3 eV, the lowest energy that is looked at, so no onset is given. A clear window, in which it stays under 1 just above the plasmon, is looked for only where the plasmon lies under 5 eV.", "At 633 nm, depending on the polarisation, it reflects 63% along a, 58% along b and 58% along c, a contrast of 6 points by the unrounded values.", "The absorption of a small sphere of it in water has no strong, clear peak between 0.5 and 5 eV, but rises to 122 μm² per μm³ by 5 eV. The sphere's plasmon needs ε₁ near −3.5 and a small ε₂.", "From 1.06 eV to 1.58 eV, ε₁ is negative for one polarisation and positive for another, and that is the widest of several such stretches. But to count as hyperbolic it has to be larger in size than ε₂ in both, and no such range is 0.05 eV wide. Within that stretch it comes nearest at 1.13 eV, where ε is 2.9 + 23i along a, −2.3 + 24i along b and −3.3 + 27i along c."]}, "run_times": {"this_property": ["r²SCAN single point with independent-particle optics (12 atoms, 250 k-points, 147 bands, k·p interpolation between the k-points): 3.0 min on 4 vCPUs (AMD EPYC)."]}}